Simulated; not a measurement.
{"formula": "Ga2SbP", "space_group": "I-42d", "property": "doping limits", "method": {"name": "r²SCAN supercells of the charged native defects, at one k-point, corrected for their size, and set against HSE06's band edges", "program": "VASP 6.6.1, with our DFT code for the band edges and the permittivity, and pydefect 0.10.1 for the correction", "known_error": "Where two crystals' limits differed by 0.75 eV or more, the one with the lower value had reached the higher measured carrier density in 26 of 26 p-type pairs, mostly against three oxides, and 36 of 47 n-type ones, and in wide gaps the limits can be too hopeful by 0.7 eV or more."}, "notes": ["The limits are from vacancies of Ga, Sb and P; interstitial Ga, Sb and P; the antisites P on Ga, Sb on Ga, Ga on P and Ga on Sb. Net charges are in brackets, with any spin. With its electrons paired, each is taken at its usual charges, or, if it has none, at growing charges of both signs, up to one that is too great for it, and beyond 4 only as far as its ions' full charges lead. Unpaired electrons are tried where one of those states has a level for them. A listed state needn't be the defect's stable one anywhere in the gap, and at a high charge may include carriers that the host traps beside it. The supercell has 48 atoms, and its images lie 10.8 Å apart. There, at one mean-value k-point, away from Γ, VASP relaxed 80 defect structures with PBEsol, and then, with r²SCAN, each defect's best at each charge that it held. A relaxation stops, often at its first step in the second functional, once it is predicted to gain under 4 meV more in the first or 8 meV in the second, and that gain is counted. One that runs out of steps may have up to 50 meV left. The size correction (after Kumagai and Oba) uses a static permittivity of 14.0.", "A limit is the Fermi level at which the first of these native defects costs nothing, and says nothing of whether a dopant dissolves or is shallow.", "The remaining notes are on the crystal's structure and ground state.", "The gap in r²SCAN is typically 20 to 30% too narrow, by our tests.", "With spin–orbit coupling a gap in r²SCAN is usually too narrow, so it needn't be nearer the real one than the gap without."], "caution": "Some of these results are doubtful; see the notes after them.", "values": {"host_band_gap_eV": 1.6, "p_type_limit_above_valence_band_eV": -0.75, "n_type_limit_below_conduction_band_eV": 0.06, "growth_for_these_limits": "the best for each doping"}, "structure": {"cell": {"a": 5.795, "c": 11.494}, "sites": [["Ga", "8d", 0.2872, 0.25, 0.125], ["Sb", "4a", 0, 0, 0], ["P", "4b", 0, 0, 0.5]], "relaxed_in": "r²SCAN", "starting_structure": "a calculated one from the Alexandria database"}, "ground_state": {"method": "r²SCAN", "program": "our DFT code", "energy_above_hull_meV_per_atom": 37, "magnetic_order": "none"}, "notes_on_the_results": {"notes": ["Aligned by the mean electrostatic potential, HSE06's valence-band top lies 0.19 eV below r²SCAN's, and its conduction-band bottom 0.19 eV above r²SCAN's, whose gap is 1.21 eV with the supercell's settings. These values leave out spin–orbit coupling, which narrows the ground state's gap by 0.10 eV. The chemical potentials are bounded by the crystal's competing phases, calculated in our DFT code with r²SCAN at 0 K. Any lower form of its own formula is ignored. These energies put the crystal 37 meV per atom above its competing phases of other formulas, so it is taken as level with them, which narrows the chemical potentials' range or fixes them.", "p-type limit: −0.75 eV, counted from the valence-band top into the gap, and so inside the band. Only with the Fermi level there would the P vacancy (3+) and Sb on Ga (2+) cost nothing. This is with chemical potentials, counted from the elements at 0 K, of −0.11 eV for Ga, −0.36 eV for Sb and −0.94 eV for P, in equilibrium with solid GaP from the Materials Project and solid GaSb from the Materials Project.", "In that growth, with the Fermi level at the valence-band top, the formation energies, in the order in which the donors would pin it, are 2.25 eV for the P vacancy (3+), 1.50 eV for Sb on Ga (2+), 2.35 eV for the Sb vacancy (3+), 2.80 eV for interstitial Ga (3+), 2.18 eV for P on Ga (2+), 2.18 eV for the P vacancy (2+, spin 1/2), 2.32 eV for interstitial Ga (2+, spin 1/2), 2.42 eV for the Sb vacancy (2+, spin 1/2), 4.11 eV for interstitial Sb (3+), 4.36 eV for interstitial P (3+), 1.93 eV for interstitial Ga (+), 1.93 eV for Sb on Ga (+, spin 1/2), 1.96 eV for the P vacancy (+), 4.13 eV for interstitial Sb (2+, spin 1/2), 2.31 eV for the Sb vacancy (+), 2.61 eV for P on Ga (+, spin 1/2), 3.04 eV for interstitial P (+) and 3.90 eV for interstitial Sb (+). Where a defect costs more at a greater charge, by these energies it never takes that charge with the Fermi level in the gap. Around the P vacancy (3+), its 4 nearest Ga (at first 2.38 Å away) move about 0.55 Å outwards.", "n-type limit: 0.06 eV, counted from the conduction-band bottom into the gap. With the Fermi level there, the Ga vacancy (3−) and Ga on Sb (2−) cost nothing. By HSE06's edges that is too near the edge to tell whether n-type doping is hindered. This is with chemical potentials, counted from the elements at 0 K, of −0.43 eV for Ga, −0.04 eV for Sb and −0.62 eV for P, in equilibrium with solid GaP from the Materials Project and solid GaSb from the Materials Project.", "In that growth, with the Fermi level at the conduction-band bottom, the formation energies, in the order in which the acceptors would pin it, are −0.19 eV for the Ga vacancy (3−), −0.13 eV for Ga on Sb (2−), 0.15 eV for Ga on P (2−), 0.66 eV for the Ga vacancy (2−, spin 1/2), 1.40 eV for the P vacancy (4−, spin 1/2), 1.06 eV for the P vacancy (3−), 1.70 eV for the Sb vacancy (4−, spin 1/2), 1.59 eV for the Sb vacancy (3−), 1.20 eV for the P vacancy (2−, spin 1/2), 0.83 eV for Ga on P (−, spin 1/2), 0.84 eV for Ga on Sb (−, spin 1/2), 1.97 eV for the Sb vacancy (2−, spin 1/2), 4.04 eV for interstitial P (3−), 1.39 eV for the P vacancy (−), 4.89 eV for interstitial Sb (3−), 3.50 eV for interstitial P (2−, spin 1/2), 3.66 eV for interstitial Sb (2−, spin 1/2), 2.28 eV for interstitial P (−), 2.41 eV for the Sb vacancy (−) and 3.31 eV for interstitial Sb (−). Where a defect costs more at a greater charge, by these energies it never takes that charge with the Fermi level in the gap. Around the Ga vacancy (3−), its 2 nearest P (at first 2.38 Å away) move about 0.1 Å inwards, and its 2 nearest Sb (at first 2.63 Å away) move about 0.35 Å inwards.", "Interstitial P (2+) is left out, since it doesn't hold that charge here, and takes electrons from the valence band or from distant atoms. Whether a defect holds a charge was tested only in PBEsol or r²SCAN, so a state that is left out might be held with the Fermi level between r²SCAN's band edge and HSE06's. The p-type limit lies beyond r²SCAN's own band edge, so such a state could pin the Fermi level sooner. A hole or an electron in a wide orbital that is made of a band's own states is taken to move with that band's edge from r²SCAN to HSE06. The formation energies above include that change, which is 0.38 eV for interstitial P (3+), 0.38 eV for interstitial Ga (3+), 0.19 eV for interstitial Ga (2+, spin 1/2), 0.19 eV for the Ga vacancy (2−, spin 1/2) and 0.19 eV for interstitial P (2−, spin 1/2). Far inside a band, a charge state that wasn't calculated can form first. So may one that the defect doesn't hold at the band's edge. Such a limit can therefore be too hopeful, by up to about 1 eV."]}, "run_times": {"this_property": ["Our DFT code, r²SCAN single point (8 atoms, 75 k-points): 10 s on 4 vCPUs (Intel Xeon Platinum 8259CL).", "Our DFT code, HSE06 single point with band energies (8 atoms, 75 k-points, bands at 3 k-points): 62 s on 16 vCPUs (Intel Xeon).", "Our DFT code, r²SCAN single point with band energies (8 atoms, 5×5×5 k-mesh, bands at 4 k-points): 13 s on 4 vCPUs (Intel Xeon Platinum 8259CL).", "Our DFT code, r²SCAN DFPT Γ-point phonons, permittivity and Born charges with their ground state (8 atoms, 147 k-points, 9×9×9 k-mesh for the density and further k-points of its own for the field's response): 66 s on 16 vCPUs (AMD EPYC).", "pydefect, finite-size charge corrections, 119 runs: 2 to 4 s each on 4 vCPUs, summing to 5.5 min.", "Its runs, timed or not, include those on the perfect crystal, and any on an element, but not those behind its hull of competing phases."]}}